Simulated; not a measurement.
{"formula": "GaAlP2S8", "space_group": "P222", "property": "lattice thermal conductivity", "of": {"temperature_K": 300}, "method": {"name": "harmonic phonons by finite displacements in r²SCAN+rVV10", "program": "Our DFT code for the forces and phonopy 4.13 for the interpolation, with our own scripts for the force constants and sums", "known_error": "In our tests of r²SCAN, 11 of 136 crystals with a measured structure had an imaginary mode, and in 7 crystals whose lowest mode was at 20i to 73i cm⁻¹, VASP's lay within 9 cm⁻¹ of it."}, "notes": ["Wavevectors q are in the reciprocal axes of the conventional cell.", "The remaining notes are on the crystal's structure and ground state.", "The gap in r²SCAN+rVV10 is typically 20 to 30% too narrow, by our tests."], "caution": "Some of these results are doubtful; see the notes after them.", "values": {"conductivity_W_per_m_K": null}, "structure": {"cell": {"a": 5.649, "b": 5.728, "c": 9.343}, "sites": [["Ga", "1a", 0, 0, 0], ["Al", "1f", 0.5, 0, 0.5], ["P", "1c", 0, 0.5, 0], ["P", "1d", 0, 0, 0.5], ["S", "4u", 0.2128, 0.2781, 0.1168], ["S", "4u", 0.2252, 0.2051, 0.6199]], "relaxed_in": "r²SCAN+rVV10", "starting_structure": "a calculated one, made by putting other elements into a structure from the Materials Project or the Crystallography Open Database and relaxing it with the learned potential PET-OMat"}, "ground_state": {"method": "r²SCAN+rVV10", "program": "our DFT code", "energy_above_hull_meV_per_atom": 38, "magnetic_order": "none"}, "notes_on_the_results": {"notes": ["No conductivity was calculated, since the Boltzmann equation needs every phonon to be real.", "There are imaginary modes at 1 of the 8 wavevectors that were calculated. The lowest calculated mode is 15i cm⁻¹ at q = (0, 1/2, 0). It has 77% of its kinetic energy on S and 12% on P. S moves furthest. So the crystal would probably distort at 0 K, unless zero-point motion prevents it. Heat can make such a structure stable, which harmonic phonons can't show.", "The remaining notes are on the crystal's structure and ground state.", "The crystal's relaxation moved far from the starting structure."]}, "run_times": {"this_property": ["Our DFT code, r²SCAN+rVV10 single point (12 atoms, 64 k-points): 20 s on 4 vCPUs (AMD EPYC).", "Our DFT code, r²SCAN+rVV10 single point, 90 runs: from 6 s (12 atoms, 64 k-points) to 16 s (24 atoms, 32 k-points) on 16 vCPUs (AMD EPYC), summing to 17 min.", "Our DFT code, r²SCAN DFPT permittivity and Born charges with their ground state (12 atoms, 75 k-points, further k-points of its own for the field's response): 16 s on 16 vCPUs (AMD EPYC).", "phonopy, phonon spectrum and thermal properties from given force constants (12 atoms): 3 s on 4 vCPUs (AMD EPYC).", "phonopy, phonon density of states from given force constants (12 atoms): 2 s on 4 vCPUs (AMD EPYC).", "Together these used 4.6 vCPU-hours."]}}